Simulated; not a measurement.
{"material": "amorphous SiO₂/largely crystalline HfO₂ with an oxide layer of 50% Ce and 50% W", "family": "dipole layers between amorphous silica and largely crystalline hafnia", "design": {"dopant": "Ce", "codopant": "W", "share": 50}, "added_cations_1e14_per_cm2": {"Ce": 3.63, "W": 3.63}, "method": "Learned potentials made this structure. NEP89 quenched the two films, and PET-MAD relaxed them, and then, with every mass set to 25 u, melted the middle of the stack at 5000 K, held it at 3200 K for 4.5 ps, cooled it to 1400 K in 9 ps and then to 100 K, and relaxed it. r²SCAN at 500 eV (PAW, Γ point, dipole correction) then relaxed it for up to 12 steps, towards 0.12 eV/Å. Atoms tagged 0 stayed where the potentials put them, and those tagged 2 moved as one body. The undoped stacks' and crystalline oxides' values were calculated beforehand in the DFT code, with the same PAW files. A threshold shift is the vacuum step of a blank, which is the same stack with a layer of HfO₂, less this stack's.", "check_against_measurements": "This method missed its check: for six elements, differences between mean shifts were 0.32 V off, where 0.25 was allowed and predicting no change gives 0.44. That supports a large change's direction, and not its size. The other quantities are unchecked. No measured shift was compared for Ce. No measured shift was compared for W.", "limits": "There is no silicon channel, gate metal or fixed charge, and the layer was put at the interface by hand. The potentials have no explicit long-range electrostatics. PET-MAD's energies favour large dipoles more than r²SCAN's do, so it probably exaggerates differences between layers. The slab's free faces can set its gap. The melt's height is fixed by an assumed volume for each oxide, which the added thickness mostly repeats.", "note": "This is one small glass. Its step scatters from glass to glass by 0.6 to 1.2 V, depending on the layer, so only the mean of many is a prediction. A state's shares are as the DFT code divides it among the atoms, and another division would give other shares.", "zero_of_the_shifts": "The blank only adds HfO₂ to HfO₂, which should shift nothing, yet its vacuum step lies 0.26 ± 0.05 V from that of the stack with no layer, for an unknown cause. So the zero of these shifts is unsure by about that much, and those from the blank were mostly more negative than the measured ones.", "threshold_shift_of_all_cells_V": {"mean": -0.465, "standard_error": 0.059, "cells": 124, "mean_from_the_stack_with_no_layer": -0.196}, "r2SCAN": {"vacuum_step_hafnia_less_silica_eV": -1.056, "slab_gap_eV": 1.535, "highest_filled_state_shares": {"Si": 0.0, "O": 0.94, "Hf": 0.05, "Ce": 0.01, "W": 0.0}, "lowest_empty_state_shares": {"Si": 0.0, "O": 0.04, "Hf": 0.0, "Ce": 0.95, "W": 0.0}, "threshold_shift_V": -0.861, "largest_force_left_eV_per_angstrom": 0.113, "dopants": {"Ce": {"effective_coordination_number": 4.53, "oxygen_bond_angstrom": 2.199, "share_of_its_oxygens_on_Si": 0.24, "share_of_its_oxygens_on_Hf": 0.53}, "W": {"effective_coordination_number": 4.55, "oxygen_bond_angstrom": 1.834, "share_of_its_oxygens_on_Si": 0.32, "share_of_its_oxygens_on_Hf": 0.42}}, "Si_O_Si_bridges": 42, "oxygens_on_one_Si": 12, "O_O_bonds": 0}, "structure_from_the_learned_potentials": {"cell_angstrom": [10.5, 10.5, 30.0], "elements": "Si Si O O Si O Si O O O O O Si O O O Si O O O O Si O O Si O O O O O Si O O O O O O Si O O Si O O O Si O O O O O O Si O Si O O O Si O Si Si O Si Si Si Si Si O Si O Si O O O O Hf O Hf O O Hf O O Hf Hf Hf O Hf Hf O Hf O O O O O O O O Hf Hf O O O Hf Hf O Hf O O O O O Hf O O Hf Hf O O O Hf O O O O O Hf O O O Hf Hf O O O O Hf Hf Hf O O O O Ce O O O O O O O O O O W Ce O O Ce O O O Ce O W O O W W O O", "tags": "1110110010101001010011110011100110001110111001110010000001111010000001102221222211111211211112222121222122122211211222111121112111222122112121211111111111111111111111111111", "positions_angstrom": [[0.228, 6.624, 12.583], [9.834, 3.932, 11.396], [9.65, 8.253, 9.579], [8.092, 8.083, 7.714], [0.053, 2.153, 8.841], [7.279, 7.815, 13.565], [3.524, 4.917, 7.739], [3.116, 3.634, 6.795], [9.951, 3.261, 12.835], [4.098, 6.416, 5.247], [4.128, 3.47, 11.321], [0.769, 2.7, 5.818], [10.37, 9.734, 9.733], [2.774, 8.664, 6.217], [2.64, 6.227, 7.38], [7.628, 1.187, 9.747], [5.498, 5.743, 5.879], [10.415, 2.879, 10.281], [1.29, 6.825, 5.291], [4.812, 10.078, 5.811], [4.463, 7.72, 13.511], [4.356, 4.888, 10.567], [9.345, 6.518, 16.175], [3.078, 1.018, 10.272], [6.309, 0.128, 6.005], [5.06, 5.32, 7.386], [2.974, 9.663, 12.779], [2.024, 1.652, 12.696], [3.376, 4.694, 9.3], [6.863, 2.955, 7.449], [2.055, 2.389, 6.774], [5.296, 2.046, 9.439], [1.464, 9.465, 9.836], [10.346, 6.828, 7.633], [1.585, 2.335, 8.332], [8.13, 5.674, 8.727], [9.722, 10.477, 11.049], [8.11, 0.342, 11.083], [4.663, 1.149, 12.154], [6.619, 6.899, 5.823], [7.262, 1.316, 13.91], [10.229, 0.532, 8.699], [7.49, 6.799, 11.047], [3.594, 10.123, 8.246], [2.75, 7.057, 5.986], [8.286, 4.246, 10.959], [5.905, 4.966, 10.102], [7.485, 9.367, 11.389], [6.418, 1.572, 5.246], [9.166, 7.465, 5.392], [7.981, 1.244, 12.445], [3.431, 10.082, 6.64], [10.021, 4.987, 5.881], [7.791, 7.989, 6.106], [2.642, 0.963, 6.276], [6.151, 4.342, 5.272], [6.517, 0.387, 7.59], [3.317, 0.767, 13.048], [3.877, 8.864, 10.546], [2.989, 9.999, 9.727], [4.325, 1.952, 10.76], [9.66, 3.036, 7.801], [7.438, 5.407, 10.234], [9.029, 7.041, 8.553], [10.364, 6.546, 6.022], [6.956, 3.012, 5.815], [6.589, 1.735, 8.476], [8.534, 3.008, 5.419], [9.867, 3.431, 6.226], [0.074, 5.404, 11.495], [7.953, 7.951, 12.114], [7.341, 9.453, 5.553], [5.914, 7.34, 24.748], [8.306, 9.089, 22.74], [3.106, 0.339, 24.695], [2.609, 9.834, 15.664], [5.585, 2.09, 22.937], [9.723, 0.336, 23.226], [5.913, 0.34, 24.748], [3.057, 9.09, 22.738], [8.095, 9.07, 20.703], [1.438, 5.076, 16.535], [9.24, 5.853, 18.98], [10.372, 3.978, 19.077], [7.972, 5.588, 17.296], [7.058, 9.089, 24.325], [6.579, 7.248, 17.176], [7.888, 2.03, 20.549], [4.472, 7.339, 23.221], [7.071, 2.013, 18.588], [3.184, 8.966, 20.588], [2.425, 0.55, 17.172], [9.401, 9.012, 19.2], [5.585, 5.589, 22.936], [3.056, 2.09, 22.739], [0.664, 0.336, 24.751], [3.056, 5.592, 22.739], [4.556, 9.292, 16.245], [8.354, 3.84, 24.7], [7.929, 5.472, 20.632], [1.81, 5.586, 24.326], [5.914, 3.84, 24.75], [0.334, 9.088, 22.938], [1.461, 1.254, 20.583], [7.059, 5.588, 24.326], [1.809, 2.087, 24.326], [6.737, 5.365, 18.929], [7.058, 2.088, 24.326], [0.664, 3.837, 24.754], [3.105, 3.839, 24.694], [3.966, 0.443, 21.083], [0.366, 6.158, 14.106], [8.306, 2.09, 22.742], [0.305, 7.413, 19.587], [1.967, 7.844, 15.458], [3.106, 7.34, 24.697], [9.722, 7.337, 23.226], [4.473, 3.84, 23.222], [1.848, 7.429, 20.935], [9.528, 4.007, 20.95], [6.968, 3.726, 20.958], [2.927, 5.718, 20.554], [0.334, 5.587, 22.939], [1.145, 5.464, 19.686], [4.629, 8.958, 19.122], [9.44, 7.316, 21.161], [0.333, 2.088, 22.941], [0.067, 0.209, 19.277], [1.683, 3.044, 18.857], [6.881, 0.168, 20.37], [0.666, 7.337, 24.751], [1.811, 9.086, 24.325], [9.722, 3.837, 23.227], [4.32, 7.274, 21.091], [8.355, 7.34, 24.701], [8.355, 0.338, 24.698], [9.417, 0.285, 21.097], [5.527, 7.05, 18.94], [4.473, 0.341, 23.223], [8.543, 1.69, 17.164], [5.584, 9.09, 22.935], [0.729, 7.416, 17.641], [8.306, 5.591, 22.741], [3.578, 3.751, 21.013], [6.252, 8.641, 15.284], [6.232, 2.64, 13.875], [9.563, 7.725, 12.341], [6.935, 7.425, 20.423], [5.125, 2.22, 16.598], [3.981, 1.901, 19.011], [0.886, 10.3, 14.639], [9.506, 2.066, 19.272], [9.05, 3.767, 17.403], [6.465, 10.487, 14.236], [3.556, 0.847, 14.644], [5.473, 3.411, 15.358], [0.167, 1.484, 13.792], [8.371, 1.687, 15.058], [1.682, 7.362, 12.246], [2.469, 2.67, 16.785], [3.906, 4.108, 15.094], [0.925, 2.524, 15.582], [3.951, 6.24, 11.364], [5.626, 0.35, 18.264], [6.632, 4.604, 15.994], [3.414, 7.928, 12.142], [7.175, 10.468, 17.002], [1.541, 9.332, 19.475], [3.045, 2.028, 20.516], [0.729, 6.585, 15.993], [3.916, 5.941, 18.876], [10.057, 0.518, 17.396]]}, "structure_after_r2SCAN": {"cell_angstrom": [10.5, 10.5, 30.0], "elements": "Si Si O O Si O Si O O O O O Si O O O Si O O O O Si O O Si O O O O O Si O O O O O O Si O O Si O O O Si O O O O O O Si O Si O O O Si O Si Si O Si Si Si Si Si O Si O Si O O O O Hf O Hf O O Hf O O Hf Hf Hf O Hf Hf O Hf O O O O O O O O Hf Hf O O O Hf Hf O Hf O O O O O Hf O O Hf Hf O O O Hf O O O O O Hf O O O Hf Hf O O O O Hf Hf Hf O O O O Ce O O O O O O O O O O W Ce O O Ce O O O Ce O W O O W W O O", "tags": "1110110010101001010011110011100110001110111001110010000001111010000001102221222211111211211112222121222122122211211222111121112111222122112121211111111111111111111111111111", "positions_angstrom": [[0.188, 6.573, 12.452], [9.789, 3.89, 11.357], [9.655, 8.248, 9.562], [8.092, 8.083, 7.714], [0.052, 2.134, 8.827], [7.286, 7.777, 13.477], [3.524, 4.917, 7.739], [3.116, 3.634, 6.795], [9.874, 3.257, 12.809], [4.098, 6.416, 5.247], [4.113, 3.451, 11.322], [0.769, 2.7, 5.818], [10.371, 9.724, 9.704], [2.774, 8.664, 6.217], [2.64, 6.227, 7.38], [7.655, 1.182, 9.685], [5.498, 5.743, 5.879], [10.389, 2.818, 10.276], [1.29, 6.825, 5.291], [4.812, 10.078, 5.811], [4.44, 7.573, 13.475], [4.349, 4.851, 10.538], [9.124, 6.247, 15.932], [3.022, 1.054, 10.193], [6.309, 0.128, 6.005], [5.06, 5.32, 7.386], [2.96, 9.56, 12.953], [1.855, 1.496, 12.54], [3.356, 4.652, 9.287], [6.863, 2.955, 7.449], [2.055, 2.389, 6.774], [5.302, 2.018, 9.46], [1.46, 9.449, 9.824], [10.346, 6.828, 7.633], [1.585, 2.335, 8.332], [8.13, 5.674, 8.727], [9.71, 10.468, 11.014], [8.092, 0.299, 10.997], [4.519, 1.08, 12.124], [6.619, 6.899, 5.823], [7.069, 1.217, 13.747], [10.24, 0.51, 8.658], [7.462, 6.754, 11.006], [3.594, 10.123, 8.246], [2.75, 7.057, 5.986], [8.241, 4.182, 10.908], [5.886, 4.924, 10.058], [7.48, 9.317, 11.272], [6.418, 1.572, 5.246], [9.166, 7.465, 5.392], [7.9, 1.193, 12.342], [3.431, 10.082, 6.64], [10.021, 4.987, 5.881], [7.791, 7.989, 6.106], [2.642, 0.963, 6.276], [6.151, 4.342, 5.272], [6.517, 0.387, 7.59], [3.173, 0.725, 13.025], [3.85, 8.929, 10.614], [2.97, 10.017, 9.719], [4.275, 1.934, 10.747], [9.66, 3.036, 7.801], [7.418, 5.365, 10.2], [9.029, 7.041, 8.553], [10.364, 6.546, 6.022], [6.956, 3.012, 5.815], [6.589, 1.735, 8.476], [8.534, 3.008, 5.419], [9.867, 3.431, 6.226], [0.025, 5.372, 11.35], [7.95, 7.921, 12.031], [7.341, 9.453, 5.553], [5.455, 7.061, 24.483], [7.847, 8.81, 22.476], [2.647, 0.06, 24.431], [2.412, 9.632, 15.426], [5.126, 1.811, 22.672], [9.264, 0.057, 22.961], [5.454, 0.061, 24.484], [2.598, 8.811, 22.474], [7.668, 8.789, 20.441], [1.201, 4.844, 16.388], [8.893, 5.588, 18.756], [10.006, 3.712, 18.861], [7.693, 5.391, 17.039], [6.599, 8.81, 24.061], [6.33, 7.106, 16.988], [7.49, 1.74, 20.288], [4.013, 7.06, 22.957], [6.713, 1.737, 18.36], [2.804, 8.708, 20.317], [2.215, 0.277, 16.989], [9.009, 8.723, 18.966], [5.126, 5.31, 22.671], [2.597, 1.812, 22.474], [0.205, 0.057, 24.487], [2.597, 5.314, 22.474], [4.382, 9.233, 16.048], [7.895, 3.561, 24.435], [7.524, 5.197, 20.361], [1.35, 5.308, 24.062], [5.454, 3.562, 24.485], [-0.125, 8.809, 22.674], [1.044, 0.914, 20.396], [6.6, 5.31, 24.062], [1.35, 1.808, 24.062], [6.386, 5.113, 18.624], [6.599, 1.809, 24.062], [0.205, 3.558, 24.49], [2.646, 3.56, 24.43], [3.528, 0.168, 20.786], [0.265, 6.022, 13.94], [7.847, 1.811, 22.477], [-0.075, 7.137, 19.388], [1.798, 7.644, 15.38], [2.647, 7.061, 24.433], [9.263, 7.058, 22.962], [4.014, 3.561, 22.957], [1.478, 7.142, 20.686], [9.132, 3.736, 20.694], [6.58, 3.45, 20.666], [2.568, 5.44, 20.286], [-0.125, 5.308, 22.675], [0.784, 5.18, 19.431], [4.252, 8.692, 18.84], [9.016, 7.034, 20.912], [-0.126, 1.809, 22.677], [-0.316, -0.091, 19.066], [1.398, 2.734, 18.787], [6.458, -0.129, 20.079], [0.207, 7.058, 24.486], [1.352, 8.807, 24.061], [9.263, 3.558, 22.962], [3.93, 7.002, 20.819], [7.896, 7.061, 24.436], [7.896, 0.059, 24.434], [8.967, 0.009, 20.842], [5.16, 6.787, 18.67], [4.014, 0.062, 22.959], [8.228, 1.437, 16.98], [5.125, 8.811, 22.671], [0.404, 7.189, 17.462], [7.847, 5.312, 22.477], [3.198, 3.481, 20.787], [6.188, 8.568, 15.172], [6.06, 2.537, 13.693], [9.565, 7.717, 12.232], [6.526, 7.136, 20.176], [4.929, 2.186, 16.433], [3.652, 1.671, 18.769], [0.697, 10.135, 14.446], [9.156, 1.798, 19.034], [8.703, 3.531, 17.189], [6.267, 10.379, 13.999], [3.313, 0.928, 14.626], [5.208, 3.317, 15.121], [-0.022, 1.357, 13.634], [8.168, 1.535, 14.903], [1.658, 7.312, 12.17], [2.283, 2.419, 16.606], [3.62, 3.949, 14.82], [0.661, 2.3, 15.542], [3.948, 6.228, 11.29], [5.198, 0.116, 17.988], [6.319, 4.594, 15.673], [3.397, 7.863, 12.12], [6.883, 10.24, 16.755], [1.152, 9.043, 19.237], [2.586, 1.795, 20.22], [0.521, 6.366, 15.844], [3.569, 5.64, 18.606], [9.727, 0.234, 17.181]]}, "run_times": ["melt and quench of 2 cells with the learned potential PET-MAD, 64 runs (172 atoms): 3,196 to 5,453 s each on 4 vCPUs (AMD EPYC).", "r²SCAN relaxation, 128 runs (172 atoms): 432 to 8,788 s each on 16 vCPUs (AMD EPYC, Intel Xeon).", "HSE06 single point, 4 runs (172 atoms): 599 to 1,943 s each on 16 vCPUs (AMD EPYC, Intel Xeon)."]}